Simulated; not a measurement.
{"formula": "In2Se5", "space_group": "Cc", "property": "spin–orbit splittings at the band edges", "method": {"name": "r²SCAN with spin–orbit coupling", "program": "dft", "known_error": "In our tests on 11 semiconductors with no atom heavier than tellurium, r²SCAN's split-off energies were typically 5% under the measured ones (in Carrier and Wei, arXiv:cond-mat/0403409), while its gaps are usually too narrow, and its spin splittings have had only one test against measurement (Sakano et al., arXiv:1205.3005)."}, "notes": ["The bands, and so the gap, were made self-consistent with spin–orbit coupling, with no atom moved.", "Coordinates of k are in the reciprocal axes of the conventional cell.", "The remaining notes are on the crystal's structure and ground state.", "The gap in r²SCAN+rVV10 is typically 20 to 30% too narrow, by our tests."], "values": {"r²SCAN_gap_without_the_coupling_eV": 1.44, "r²SCAN_gap_with_the_coupling_eV": 1.43, "valence_top_at": "near k = (0.01, 1, 0.37)", "conduction_bottom_at": "Γ", "valence_spin_splitting_meV": 15, "valence_spin_splitting_coefficient_α_eV_Å": 0.36, "conduction_spin_splitting_meV": 0, "conduction_spin_splitting_coefficient_α_eV_Å": 0.07}, "structure": {"cell": {"a": 4.091, "b": 15.516, "c": 12.247, "beta": 93.76}, "sites": [["In", "4a", 0, -0.0025, 0], ["In", "4a", 0.0418, 0.3797, 0.1914], ["Se", "4a", 0.0438, 0.0156, 0.7234], ["Se", "4a", 0.0786, 0.311, 0.6002], ["Se", "4a", 0.405, 0.3442, 0.4496], ["Se", "4a", 0.4629, 0.2765, 0.7476], ["Se", "4a", 0.4907, 0.1058, 0.4704]], "relaxed_in": "r²SCAN+rVV10", "starting_structure": "a guess, made by putting other elements into another crystal's structure, and relaxing or resizing it with learned potentials"}, "ground_state": {"method": "r²SCAN+rVV10", "program": "dft", "energy_above_hull_meV_per_atom": 19, "magnetic_order": "none"}, "notes_on_the_results": {"notes": ["Without the coupling, neither edge is a threefold level that lies clear of the other bands, so no split-off energy is given.", "Spins at the valence edge: the band's two branches lie 15 meV apart. The edge lies 0.066 Å⁻¹ from the zone-boundary point k = (0, 1, 0.5), where time reversal makes them meet, and 10 meV higher than the band there. Near that point they part by 2αk, with a linear coefficient α of 0.36 eV Å roughly along [2 0 −1] and next to nothing across it. The spins keep mostly to one axis, along [0 1 0]. Their component along it makes up 100% of their squared length, with each direction of k weighted by its splitting squared. Rashba's pattern makes up 50% of the spins' squared length, with the same weights.", "Spins at the conduction edge: the band's two branches lie within 1 meV of each other. Near Γ they part by 2αk, with a linear coefficient α of 0.07 eV Å along [0 1 0], under 0.05 roughly along [1 0 0], and next to nothing at right angles to both. The spins mix Rashba's pattern with Dresselhaus's. Their component along any one axis makes up at most 77% of their squared length, with each direction of k weighted by its splitting squared. Rashba's pattern makes up 62% of the spins' squared length, with the same weights.", "The remaining notes are on the crystal's structure and ground state.", "An estimate puts this formula's other structure higher. It rests on a stored DFT result in the DFT code's r²SCAN, shifted by a fit to the scale of the DFT code's r²SCAN+rVV10. Only the shift depends on a structure that a learned potential relaxed."]}, "run_times": {"this_property": ["r²SCAN single point (14 atoms, 24 k-points): 18 s on 4 vCPUs (AMD EPYC).", "r²SCAN single point (14 atoms, 108 k-points): 15 s on 16 vCPUs (AMD EPYC).", "r²SCAN single point with band energies (14 atoms, 24 k-points, bands at 66 k-points): 22 s on 16 vCPUs (AMD EPYC).", "r²SCAN single point with band energies, 2 runs (14 atoms, 24 k-points): 28 s (bands at 16 k-points) and 28 s (bands at 15 k-points) on 4 vCPUs (AMD EPYC).", "r²SCAN+SOC single point with band energies (14 atoms, 24 k-points, with a search for the band edges over many further k-points): 77 s on 16 vCPUs (AMD EPYC).", "Together these used 35 vCPU-minutes."]}}